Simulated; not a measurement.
{"material": "amorphous SiO₂/largely crystalline HfO₂ with an oxide layer of 50% La and 50% Tm", "family": "dipole layers between amorphous silica and largely crystalline hafnia", "design": {"dopant": "La", "codopant": "Tm", "share": 50}, "added_cations_1e14_per_cm2": {"La": 3.63, "Tm": 3.63}, "method": "Learned potentials made this structure. NEP89 quenched the two films, and PET-MAD relaxed them, and then, with every mass set to 25 u, melted the middle of the stack at 5000 K, held it at 3200 K for 4.5 ps, cooled it to 1400 K in 9 ps and then to 100 K, and relaxed it. r²SCAN in our DFT code at 500 eV (PAW, Γ point, dipole correction) then relaxed it for up to 12 steps, towards 0.12 eV/Å. Atoms tagged 0 stayed where the potentials put them, and those tagged 2 moved as one body. The undoped stacks' and crystalline oxides' values were calculated beforehand in our DFT code, with the same PAW files. A threshold shift is the vacuum step of a blank, which is the same stack with a layer of HfO₂, less this stack's. The learned potential is poor for open 4f shells, so it melted Lu in place of Tm, and only the DFT relaxation tells the two apart. There Tm is trivalent, with its 4f electrons held in the core, so their levels are left out of the gap.", "check_against_measurements": "This method missed its check: for six elements, differences between mean shifts were 0.32 V off, where 0.25 was allowed and predicting no change gives 0.44. That supports a large change's direction, and not its size. The other quantities are unchecked. No measured shift was compared for Tm.", "limits": "There is no silicon channel, gate metal or fixed charge, and the layer was put at the interface by hand. The potentials have no explicit long-range electrostatics. PET-MAD's energies favour large dipoles more than r²SCAN's do, so it probably exaggerates differences between layers. The slab's free faces can set its gap. The melt's height is fixed by an assumed volume for each oxide, which the added thickness mostly repeats.", "note": "This is one small glass. Its step scatters from glass to glass by 0.6 to 1.2 V, depending on the layer, so only the mean of many is a prediction. A state's shares are as our DFT code divides it among the atoms, and another division would give other shares.", "caution": "Some of these results are doubtful; see the notes after them.", "zero_of_the_shifts": "The blank only adds HfO₂ to HfO₂, which should shift nothing, yet its vacuum step lies 0.26 ± 0.05 V from that of the stack with no layer, for an unknown cause. So the zero of these shifts is unsure by about that much, and those from the blank were mostly more negative than the measured ones.", "threshold_shift_of_all_cells_V": {"mean": -0.441, "standard_error": 0.075, "cells": 128, "mean_from_the_stack_with_no_layer": -0.177}, "r2SCAN": {"vacuum_step_hafnia_less_silica_eV": -0.797, "slab_gap_eV": 4.204, "highest_filled_state_shares": {"Si": 0.0, "O": 0.92, "Hf": 0.01, "La": 0.06, "Tm": 0.0}, "lowest_empty_state_shares": {"Si": 0.0, "O": 0.39, "Hf": 0.55, "La": 0.05, "Tm": 0.01}, "threshold_shift_V": -0.054, "largest_force_left_eV_per_angstrom": 0.09, "dopants": {"La": {"effective_coordination_number": 4.06, "oxygen_bond_angstrom": 2.336, "share_of_its_oxygens_on_Si": 0.31, "share_of_its_oxygens_on_Hf": 0.56}, "Tm": {"effective_coordination_number": 5.15, "oxygen_bond_angstrom": 2.204, "share_of_its_oxygens_on_Si": 0.42, "share_of_its_oxygens_on_Hf": 0.53}}, "Si_O_Si_bridges": 43, "oxygens_on_one_Si": 10, "O_O_bonds": 0}, "structure_from_the_learned_potentials": {"cell_angstrom": [10.5, 10.5, 29.0], "elements": "Si O Si O O O O O O Si O O O O Si Si O Si O Si O O O O Si O Si Si O O Si O O Si Si Si O O O Si O Si O O O Si Si Si Si O O O O O O O O O O O Si Si O O Si O O Si O O O O O O O Hf Hf O O Hf O O O Hf O O Hf O Hf O O Hf O Hf O O Hf Hf O O Hf O O Hf O O O O Hf Hf Hf O O O O O Hf O Hf O O O O O O O O Hf Hf O O O Hf Hf Hf O O O O O O Hf Hf O O O La O La Tm O La O Tm O Tm O O O O O O La Tm", "tags": "00010100001101010001111001111001111101100101001000011001000111011110001111212111112121212121211111221211212122221112212222211211122122121222122211111111111111111111", "positions_angstrom": [[9.522, 5.212, 6.313], [1.116, 10.161, 7.524], [8.882, 2.516, 6.307], [2.842, 3.543, 17.896], [2.77, 6.05, 5.481], [0.063, 2.2, 11.961], [8.828, 3.955, 5.53], [6.67, 3.954, 8.879], [2.35, 8.626, 5.599], [1.227, 9.735, 5.934], [2.522, 3.522, 12.618], [6.258, 7.568, 11.719], [7.623, 1.512, 6.04], [4.526, 8.339, 9.988], [9.323, 7.994, 6.253], [3.394, 4.514, 9.098], [2.025, 3.406, 5.218], [4.542, 7.228, 8.764], [2.175, 1.933, 7.269], [10.323, 1.245, 10.72], [0.715, 10.46, 11.209], [0.514, 1.66, 9.29], [2.924, 9.718, 11.906], [5.944, 7.46, 7.945], [6.15, 8.318, 6.565], [4.442, 2.953, 15.787], [6.861, 6.445, 12.735], [10.383, 7.969, 9.307], [2.678, 0.234, 9.494], [8.635, 5.38, 7.681], [1.447, 2.0, 5.812], [6.827, 9.493, 9.996], [6.105, 2.047, 10.813], [5.714, 8.903, 11.0], [9.486, 5.488, 11.04], [1.833, 4.765, 11.857], [1.71, 0.561, 5.091], [4.209, 3.142, 9.39], [5.566, 10.177, 12.017], [3.375, 7.465, 6.049], [9.518, 6.581, 5.471], [5.816, 1.297, 12.268], [7.717, 8.217, 6.145], [4.412, 5.75, 9.351], [3.365, 7.484, 7.675], [2.111, 4.739, 6.195], [2.148, 6.416, 14.367], [8.258, 4.146, 8.656], [6.875, 0.624, 7.206], [3.033, 4.495, 7.49], [9.944, 7.774, 7.759], [7.024, 1.598, 13.337], [10.075, 6.596, 10.077], [5.924, 9.937, 6.658], [8.842, 2.826, 7.904], [9.368, 9.042, 9.906], [4.935, 7.755, 5.594], [0.576, 4.932, 6.693], [10.242, 9.147, 5.565], [1.4, 8.379, 9.769], [8.231, 10.12, 9.619], [5.759, 2.655, 9.348], [5.98, 1.523, 8.198], [8.309, 5.867, 12.086], [2.037, 9.649, 10.597], [8.934, 4.269, 10.119], [5.91, 5.163, 12.947], [1.67, 0.915, 8.421], [10.326, 1.927, 5.935], [8.086, 10.448, 8.051], [2.224, 4.703, 10.24], [10.168, 3.871, 17.854], [4.489, 1.903, 12.986], [8.23, 3.389, 19.384], [1.424, 4.56, 23.904], [8.581, 10.147, 18.521], [8.429, 6.005, 22.374], [6.377, 3.087, 17.661], [4.856, 0.874, 20.152], [6.707, 6.896, 19.714], [2.253, 0.766, 14.57], [2.906, 9.082, 19.097], [6.672, 2.169, 21.898], [10.052, 2.479, 19.648], [1.417, 2.116, 23.842], [8.079, 8.382, 19.346], [3.173, 3.412, 23.481], [1.311, 3.532, 19.963], [6.674, 3.419, 23.485], [10.371, 9.29, 19.39], [4.927, 9.81, 23.901], [3.047, 2.39, 19.7], [10.171, 7.412, 21.883], [3.403, 7.242, 19.707], [6.666, 0.516, 18.223], [5.319, 8.259, 18.956], [1.354, 10.285, 18.484], [10.0, 7.631, 16.315], [6.677, 10.139, 22.088], [8.43, 9.817, 23.899], [6.54, 2.24, 19.596], [3.177, 4.883, 22.089], [1.446, 6.463, 20.185], [4.685, 10.112, 18.474], [10.174, 10.138, 22.077], [7.91, 3.301, 15.67], [3.172, 2.162, 21.893], [3.25, 7.55, 14.714], [4.927, 0.754, 22.379], [10.177, 8.666, 23.467], [1.425, 0.75, 22.366], [10.166, 2.166, 21.887], [2.479, 4.976, 15.084], [0.15, 6.827, 17.996], [8.526, 6.07, 20.259], [8.425, 2.124, 23.85], [4.927, 6.001, 22.378], [6.57, 5.678, 18.117], [3.178, 8.664, 23.471], [6.687, 7.417, 21.892], [3.181, 7.41, 21.888], [3.179, 10.135, 22.08], [4.921, 4.562, 23.909], [0.677, 6.998, 14.827], [4.695, 9.839, 16.473], [1.426, 7.369, 23.836], [4.831, 3.4, 19.593], [9.997, 7.402, 19.821], [8.202, 4.338, 17.336], [8.437, 7.373, 23.849], [6.676, 4.89, 22.095], [3.046, 0.971, 18.102], [8.425, 0.758, 22.372], [1.426, 5.996, 22.37], [4.709, 4.371, 17.468], [4.92, 2.119, 23.855], [8.429, 0.962, 20.191], [4.932, 7.37, 23.847], [8.426, 4.567, 23.906], [10.176, 4.884, 22.085], [4.947, 6.138, 20.359], [6.682, 8.667, 23.477], [10.172, 3.413, 23.477], [1.428, 9.81, 23.892], [5.193, 5.407, 15.816], [3.393, 6.038, 18.156], [6.268, 1.619, 15.733], [7.207, 7.208, 14.109], [1.744, 2.683, 15.846], [2.339, 1.283, 12.585], [0.184, 4.885, 11.958], [6.29, 7.296, 16.072], [1.43, 0.991, 20.213], [4.325, 4.228, 13.995], [1.165, 9.257, 16.728], [1.408, 5.043, 18.445], [8.712, 9.159, 16.728], [10.499, 2.925, 14.709], [8.743, 0.915, 10.466], [10.17, 1.066, 18.137], [2.328, 6.074, 12.731], [8.585, 6.18, 16.432], [8.905, 3.256, 13.405], [2.84, 9.451, 15.43]]}, "structure_after_r2SCAN": {"cell_angstrom": [10.5, 10.5, 29.0], "elements": "Si O Si O O O O O O Si O O O O Si Si O Si O Si O O O O Si O Si Si O O Si O O Si Si Si O O O Si O Si O O O Si Si Si Si O O O O O O O O O O O Si Si O O Si O O Si O O O O O O O Hf Hf O O Hf O O O Hf O O Hf O Hf O O Hf O Hf O O Hf Hf O O Hf O O Hf O O O O Hf Hf Hf O O O O O Hf O Hf O O O O O O O O Hf Hf O O O Hf Hf Hf O O O O O O Hf Hf O O O La O La Tm O La O Tm O Tm O O O O O O La Tm", "tags": "00010100001101010001111001111001111101100101001000011001000111011110001111212111112121212121211111221211212122221112212222211211122122121222122211111111111111111111", "positions_angstrom": [[9.522, 5.212, 6.313], [1.116, 10.161, 7.524], [8.882, 2.516, 6.307], [2.664, 3.414, 17.515], [2.77, 6.05, 5.481], [0.101, 2.199, 11.87], [8.828, 3.955, 5.53], [6.67, 3.954, 8.879], [2.35, 8.626, 5.599], [1.227, 9.735, 5.934], [2.541, 3.49, 12.392], [6.254, 7.459, 11.494], [7.623, 1.512, 6.04], [4.453, 8.363, 9.94], [9.323, 7.994, 6.253], [3.412, 4.519, 9.066], [2.025, 3.406, 5.218], [4.542, 7.228, 8.764], [2.175, 1.933, 7.269], [10.294, 1.223, 10.669], [0.655, 10.414, 11.138], [0.486, 1.651, 9.245], [2.771, 9.541, 11.986], [5.944, 7.46, 7.945], [6.15, 8.318, 6.565], [4.245, 2.82, 15.477], [6.861, 6.414, 12.601], [10.35, 7.949, 9.299], [2.638, 0.241, 9.572], [8.635, 5.38, 7.681], [1.447, 2.0, 5.812], [6.774, 9.527, 9.955], [6.125, 1.983, 10.738], [5.686, 8.846, 10.922], [9.51, 5.485, 11.008], [1.837, 4.756, 11.705], [1.71, 0.561, 5.091], [4.213, 3.145, 9.388], [5.431, 10.083, 11.946], [3.375, 7.465, 6.049], [9.518, 6.581, 5.471], [5.809, 1.187, 12.139], [7.717, 8.217, 6.145], [4.431, 5.747, 9.348], [3.365, 7.484, 7.675], [2.111, 4.739, 6.195], [2.215, 6.319, 14.161], [8.258, 4.146, 8.656], [6.875, 0.624, 7.206], [3.033, 4.495, 7.49], [9.944, 7.774, 7.759], [7.043, 1.369, 13.159], [10.082, 6.549, 10.002], [5.924, 9.937, 6.658], [8.842, 2.826, 7.904], [9.304, 8.983, 9.916], [4.935, 7.755, 5.594], [0.576, 4.932, 6.693], [10.242, 9.147, 5.565], [1.376, 8.341, 9.726], [8.206, 10.097, 9.611], [5.761, 2.66, 9.321], [5.98, 1.523, 8.198], [8.38, 5.929, 12.062], [1.977, 9.566, 10.609], [8.912, 4.255, 10.129], [6.022, 5.044, 12.737], [1.67, 0.915, 8.421], [10.326, 1.927, 5.935], [8.086, 10.448, 8.051], [2.169, 4.71, 10.094], [10.0, 3.697, 17.47], [4.513, 1.859, 12.845], [8.057, 3.216, 18.974], [1.249, 4.373, 23.404], [8.438, 9.988, 18.027], [8.255, 5.818, 21.874], [6.211, 2.935, 17.264], [4.716, 0.661, 19.674], [6.549, 6.771, 19.228], [2.069, 0.818, 14.192], [2.743, 8.948, 18.625], [6.498, 1.983, 21.398], [9.902, 2.321, 19.176], [1.243, 1.93, 23.341], [7.917, 8.264, 18.917], [2.998, 3.226, 22.98], [1.136, 3.404, 19.542], [6.499, 3.233, 22.985], [10.226, 9.156, 18.892], [4.752, 9.624, 23.401], [2.849, 2.243, 19.255], [9.996, 7.225, 21.383], [3.232, 7.106, 19.216], [6.494, 0.328, 17.706], [5.154, 8.095, 18.362], [1.197, 10.144, 17.95], [9.76, 7.402, 15.778], [6.502, 9.952, 21.587], [8.255, 9.63, 23.398], [6.385, 2.045, 19.142], [3.002, 4.697, 21.589], [1.274, 6.328, 19.694], [4.475, 9.969, 17.975], [9.999, 9.952, 21.577], [7.756, 3.051, 15.32], [2.997, 1.976, 21.393], [3.421, 7.349, 14.547], [4.753, 0.567, 21.878], [10.002, 8.479, 22.967], [1.25, 0.564, 21.866], [9.991, 1.979, 21.387], [2.404, 4.879, 14.866], [-0.019, 6.737, 17.489], [8.36, 5.925, 19.753], [8.251, 1.937, 23.35], [4.753, 5.815, 21.877], [6.444, 5.547, 17.661], [3.004, 8.478, 22.971], [6.513, 7.231, 21.392], [3.006, 7.224, 21.388], [3.004, 9.948, 21.58], [4.746, 4.376, 23.409], [0.794, 7.084, 14.434], [4.458, 9.704, 15.948], [1.252, 7.182, 23.336], [4.66, 3.213, 19.178], [9.82, 7.284, 19.324], [8.036, 4.17, 16.928], [8.262, 7.187, 23.349], [6.502, 4.703, 21.595], [2.885, 0.851, 17.65], [8.25, 0.571, 21.872], [1.252, 5.81, 21.87], [4.543, 4.186, 17.094], [4.745, 1.933, 23.354], [8.248, 0.776, 19.7], [4.758, 7.183, 23.347], [8.252, 4.381, 23.405], [10.001, 4.697, 21.584], [4.781, 6.01, 19.861], [6.508, 8.48, 22.977], [9.998, 3.227, 22.976], [1.253, 9.624, 23.391], [5.097, 5.206, 15.447], [3.226, 5.912, 17.676], [6.037, 1.406, 15.382], [7.055, 7.287, 13.928], [1.515, 2.596, 15.536], [2.337, 1.338, 12.274], [0.22, 4.89, 11.885], [5.723, 7.285, 15.727], [1.239, 0.848, 19.722], [4.312, 4.12, 13.725], [1.079, 9.248, 16.186], [1.22, 4.927, 17.991], [8.582, 8.944, 16.285], [10.367, 3.39, 14.487], [8.72, 0.894, 10.446], [10.007, 0.925, 17.629], [2.462, 6.026, 12.523], [8.545, 5.876, 15.908], [8.746, 3.259, 13.209], [2.6, 9.337, 14.733]]}, "notes_on_the_results": {"known_limit": "Where our DFT code holds a lanthanide's 4f shell in the core, it uses pslibrary's PAW files with an added f projector. That projector was set by agreement with VASP, so a repeat in VASP isn't wholly independent. "}, "run_times": ["melt and quench of 2 cells with the learned potential PET-MAD, 64 runs (164 atoms): 2,121 to 5,505 s each on 4 vCPUs (AMD EPYC, Intel Xeon).", "r²SCAN relaxation in our DFT code, 128 runs (164 atoms): 119 to 1,366 s each on 16 vCPUs (AMD EPYC, Intel Xeon).", "HSE06 single point in our DFT code, 4 runs (164 atoms): 464 to 1,400 s each on 16 vCPUs (AMD EPYC, Intel Xeon)."]}